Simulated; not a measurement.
{"formula": "CrN", "space_group": "P-6m2", "property": "vacancy", "of": {"defect": "Cr vacancy", "charge": 0}, "method": {"name": "r²SCAN supercell, relaxed in a fixed cell", "program": "dft", "known_error": "In 25 pure metals the vacancy's energy was 0.3 eV from the measured one on average and up to 1.1 eV off; no alloy or metallic compound was checked, and of magnetic compounds only two oxides, whose O vacancies were 0.3 and 0.9 eV too high."}, "notes": ["It is in an antiferromagnetic supercell of 80 atoms that repeats every 9.6 Å.", "In the compound the chemical potential of Cr is at most its element's, and wherever it is lower, the vacancy costs less by as much.", "The remaining notes are on the crystal's structure and ground state.", "r²SCAN can give a metal moments that are too large, or that the real one lacks, and can choose the wrong order."], "caution": "The crystal's structure or ground state is in some doubt; see the notes after the results.", "values": {"formation_energy_with_its_atom_put_in_its_element_eV": 1.2, "the_same_with_no_atom_moved_eV": 2.35, "element_as": "antiferromagnetic bcc Cr (space group Im-3m)", "change_of_net_moment_muB": 3.4}, "structure": {"cell": {"a": 2.745, "c": 2.6}, "sites": [["Cr", "1a", 0, 0, 0], ["N", "1d", "1/3", "2/3", 0.5]], "relaxed_in": "r²SCAN", "starting_structure": "a calculated one from the Alexandria database"}, "ground_state": {"method": "r²SCAN", "program": "dft", "energy_above_hull_meV_per_atom": 333, "magnetic_order": "antiferromagnetic"}, "notes_on_the_results": {"notes": ["Relaxing moves the nearest atoms: 6 N by 0.09 Å outwards.", "A learned potential (PET-OMat) gave DFT its first guess, and found no other low minimum by pushing the atoms around this vacancy.", "The remaining notes are on the crystal's structure and ground state.", "The crystal lies 333 meV per atom above another structure of this formula, a measured one (COD 9016422) in space group Fm-3m.", "In its magnetic order, a distortion strains the crystal by up to 0.8% and shifts atoms by up to 0.05 Å, which is averaged out in the structure that is given."]}, "run_times": {"this_property": ["The learned potential PET-OMat, relaxations of a supercell with a vacancy (79 atoms, 1 defect position): 41 s on 16 vCPUs (AMD EPYC).", "r²SCAN relaxation in a fixed cell, 2 runs (3×3×3 k-mesh, spin-polarised): 2.9 min (80 atoms, 5 steps) and 3.3 min (79 atoms, 6 steps) on 16 vCPUs (AMD EPYC).", "r²SCAN single point, 3 runs (spin-polarised): from 19 s (8 atoms, 2,160 k-points) to 11 min (79 atoms, 6×6×6 k-mesh) on 16 vCPUs (AMD EPYC), summing to 13 min.", "r²SCAN single point (8 atoms, 270 k-points, spin-polarised): 16 s on 4 vCPUs (AMD EPYC).", "Together these used 5.2 vCPU-hours.", "Its runs, timed or not, include those on the perfect crystal, but not any shared ones behind its element's energy."]}}